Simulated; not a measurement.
{"formula": "GaHTe", "space_group": "Cm", "property": "effective masses", "method": {"name": "r²SCAN+rVV10 without spin–orbit coupling or phonons, as the bare bands' conductivity masses, averaged over each edge's carriers at 300 K", "program": "The DFT code and BoltzTraP2 26.3.1", "known_error": "In our tests against HSE06 with spin–orbit coupling, r²SCAN's mean masses were 8% off for the electrons of 12 semiconductors and 13% off for the holes of nine, which were mostly too light."}, "notes": ["The layers lie in the ab plane.", "A carrier's mass is the harmonic mean over directions.", "The distance to the next band is the least at one k-point, among the states within 0.1 eV of the edge.", "Spin–orbit coupling on its heavy atoms can change the masses markedly.", "Coordinates of k are in the reciprocal axes of the conventional cell.", "The remaining notes are on the crystal's structure and ground state.", "The gap in r²SCAN+rVV10 is typically 20 to 30% too narrow, by our tests.", "With spin–orbit coupling a gap in r²SCAN+rVV10 is usually too narrow, so it needn't be nearer the real one than the gap without."], "values": {"electron_mass_mₑ": 0.42, "electron_masses_by_direction_mₑ": {"along b": 0.26, "along a": 0.32, "normal to the ab plane": 4.9}, "electron_mass_within_layers_mₑ": 0.28, "electron_density_of_states_mass_mₑ": 1.1, "effective_density_of_conduction_states_at_300_K_per_cm3": 2.7e+19, "conduction_bottom_at": "zone-boundary point k = (1, 0, −0.5)", "distance_to_the_next_conduction_band_eV": 0.77, "hole_mass_mₑ": 2.0, "hole_masses_by_direction_mₑ": {"at 5° from c": 1.6, "along b": 2.2, "at 5° from the normal to the bc plane": 2.3}, "hole_mass_within_layers_mₑ": 2.2, "hole_density_of_states_mass_mₑ": 3.0, "effective_density_of_valence_states_at_300_K_per_cm3": 1.3e+20, "valence_top_at": "near k = (0.07, 0.05, 0)", "distance_to_the_next_valence_band_eV": 0.41}, "structure": {"cell": {"a": 7.07, "b": 4.08, "c": 10.953, "beta": 102.14}, "sites": [["Ga", "2a", 0, 0, 0], ["Ga", "2a", 0.074, 0, 0.2256], ["H", "2a", 0.1644, 0, 0.6207], ["H", "2a", 0.2567, 0, 0.5981], ["Te", "2a", 0.4452, 0, 0.3421], ["Te", "2a", 0.6288, 0, 0.8835]], "relaxed_in": "r²SCAN+rVV10", "starting_structure": "a calculated one from the Alexandria database"}, "ground_state": {"method": "r²SCAN+rVV10", "program": "dft", "energy_above_hull_meV_per_atom": 23, "magnetic_order": "none"}, "notes_on_the_results": {"notes": ["The remaining notes are on the crystal's structure and ground state.", "The crystal's relaxation began in space group P1 with 6 atoms in the primitive cell, and ended within 0.03 Å of the higher symmetry of space group Cm."]}, "run_times": {"this_property": ["r²SCAN+rVV10 single point with band energies, 5 runs (6 atoms, 72 k-points): from 10 s (bands at 284 k-points) to 22 s (bands at 320 k-points) on 16 vCPUs (Intel Xeon), summing to 76 s.", "r²SCAN+rVV10 single point with band energies (6 atoms, 72 k-points, bands at 1 k-point): 11 s on 4 vCPUs (Intel Xeon).", "BoltzTraP2, band interpolation and Boltzmann transport (6 atoms, 2 bands, 692 irreducible k-points): 12 s on 4 vCPUs (AMD EPYC).", "Together these used 22 vCPU-minutes."]}}